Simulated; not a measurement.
{"formula": "Pd2Ag2Al", "space_group": "I4/mmm", "property": "Bader charges", "method": {"name": "r²SCAN, with Bader's analysis of the density", "program": "our DFT code", "known_error": "In our tests on over 100 crystals, our DFT code's and VASP's mean charges of an element differed by 0.01 e in the median, and by about 0.3 e at most, in perchlorates, where our DFT code's match a calculation with all the electrons."}, "notes": ["A Bader charge is not an oxidation state: in a salt it's usually smaller, and in an alloy it also counts how the atoms share the space.", "Our own script averages the atoms' charges, and gives any maximum of the density on a bond between two like atoms of a non-metal or metalloid to those atoms.", "Electrons between the atoms, as in an electride, count as an atom's unless the density has a maximum there."], "structure": {"cell": {"a": 2.913, "c": 18.276}, "sites": [["Pd", "4e", 0, 0, 0.4158], ["Ag", "4e", 0, 0, 0.1944], ["Al", "2a", 0, 0, 0]], "relaxed_in": "r²SCAN", "starting_structure": "a calculated one from the Alexandria database"}, "values": {"mean_charges_e": {"Pd": -1.04, "Ag": 0.04, "Al": 2.0}, "mean_basin_volumes_Å3": {"Pd": 19.1, "Ag": 16.9, "Al": 5.6}}, "ground_state": {"method": "r²SCAN", "program": "our DFT code", "energy_above_hull_meV_per_atom": 0, "magnetic_order": "none"}, "run_times": {"this_property": ["Our DFT code, r²SCAN single point with Bader charges (5 atoms, 1,152 k-points): 19 s on 4 vCPUs (AMD EPYC)."]}}